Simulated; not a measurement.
{"formula": "SnBi3", "space_group": "R-3m", "property": "optical response and colour of a metal", "method": {"name": "r²SCAN+rVV10", "program": "dft", "known_error": "In our tests on 21 metals, its reflectance near 633 nm missed the measured one by 4 percentage points in the median, but by 19 to 28 in copper, TiN and AuAl₂, and in an earlier test by 38 in VN."}, "notes": ["The spectrum is that of independent particles, without local fields or spin–orbit coupling. The free electrons' damping isn't calculated, but taken as 0.1 eV. The transitions between bands are smeared by 0.1 eV, and their lifetimes, which would smooth peaks and dips, are left out.", "A reflectance is a flat surface's at normal incidence, and the colour is that of its mirror reflection in daylight. They and ε are means over polarisations. The film is free-standing and has that mean ε, and the sunlight is AM1.5G. The sphere is far smaller than the wavelength, and a value for a range is a mean over photon energy.", "The lowest plasmon is taken as the first energy at which ε₁ rises through zero with an ε₂ under 2, or under 5 if that zero is sharp. The strongest peak of energy loss can lie far higher. Over 8 eV ε₁ often grazes zero, so the plasmon can be many eV wide, and another zero could have counted. Its energy hasn't been tested against measurement."], "structure": {"cell": {"a": 8.876, "c": 11.759}, "sites": [["Sn", "6c", 0, 0, 0.2369], ["Bi", "18h", 0.1655, 0.8345, 0.5701]], "relaxed_in": "r²SCAN+rVV10", "starting_structure": "a guess, made by putting other elements into another crystal's structure, and relaxing or resizing it with learned potentials"}, "values": {"unscreened_plasma_energy_of_free_electrons_eV": 4.59, "least_unscreened_plasma_energy_over_polarisations_eV": 4.28, "polarisation_of_plasmon_and_onset": "none, as they are those of the mean ε", "lowest_plasmon_eV": 13.89, "interband_onset_eV": null, "reflectance_percent": {"450 nm": 83, "550 nm": 83, "633 nm": 81, "650 nm": 81}, "permittivity_at_633_nm": {"ε1": -34, "ε2": 33}, "interband_ε2": {"0.5 eV": 103, "0.75 eV": 83, "1 eV": 64, "1.25 eV": 61, "1.5 eV": 62, "2 eV": 30, "3 eV": 6.1, "5 eV": 2.8}, "plasmonic_quality_−ε1/ε2_at_633_nm": 1.0, "colour_CIELAB": {"L*": 93, "a*": 0, "b*": -1, "C*": 1}, "sunlight_absorbed_by_an_opaque_piece_percent": 21, "daylight_through_a_10_nm_film_percent": 13, "width_of_hyperbolic_range_eV": 0.0, "absorption_of_a_small_sphere_in_water_um2_per_um3": {"400 to 700 nm": 6.5, "700 to 1350 nm": 2.0}, "mean_interband_ε2_from_800_to_2500_nm": 73}, "ground_state": {"method": "r²SCAN+rVV10", "program": "dft", "energy_above_hull_meV_per_atom": 62, "magnetic_order": "none"}, "notes_on_the_results": {"notes": ["The free electrons' plasma energy is 4.59 eV (4.7 across c and 4.3 along c). With the transitions between bands, the lowest plasmon lies at 13.89 eV, where the mean ε₁ rises through zero and ε₂, with the free electrons' part, is 0.41.", "Up to 8 eV, the mean ε₂ of the transitions between bands has a local peak of 5.7 at 5.5 eV. It is already over 1 at 0.3 eV, the lowest energy that is looked at, so no onset is given. A clear window, in which it stays under 1 just above the plasmon, is looked for only where the plasmon lies under 5 eV.", "At 633 nm, depending on the polarisation, it reflects 83% across c and 79% along c, a contrast of 4 points.", "Between 0.5 and 5 eV, a small sphere of it in water absorbs with its most prominent peak at 4.57 eV, where its cross-section for each volume is 204 μm² per μm³ and ε is −4.1 + 1.9i for the polarisation that absorbs most. The sphere's plasmon needs ε₁ near −3.5 and a small ε₂.", "From 0.77 eV to 1.43 eV, ε₁ is negative for one polarisation and positive for another, and that is the widest of several such stretches. But to count as hyperbolic it has to be larger in size than ε₂ in both, and no such range is 0.05 eV wide. Within that stretch it comes nearest at 1.08 eV, where ε is −33 + 65i across c and 28 + 53i along c.", "The remaining notes are on the crystal's structure and ground state.", "Spin–orbit coupling takes the ground state's density of states at the Fermi level from 0.37 to 0.47 per eV per atom."]}, "run_times": {"this_property": ["r²SCAN+rVV10 single point with independent-particle optics (8 atoms, 256 k-points, 132 bands, k·p interpolation between the k-points): 1.8 min on 4 vCPUs (AMD EPYC)."]}}